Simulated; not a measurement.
{"formula": "GeTe", "space_group": "R3m", "property": "point defect", "of": {"defect": "interstitial Pt"}, "method": {"name": "r²SCAN+rVV10 supercell at one k-point, searched from several starting structures in PBEsol, corrected for its size, and set against HSE06's band edges, with the energies of the states that are stable or nearly so from a larger supercell of 100 atoms", "program": "VASP 6.6.1, with our DFT code for the band edges and the permittivity, and pydefect 0.10.1 for the correction", "known_error": "Twenty-nine levels of Ti to Cu, nearly all in tetrahedral semiconductors, were 0.2 eV from measured ones on average, but both in gaps of over 3.5 eV were 0.8 too high; formation energies were 0.5 eV off for Schottky and Frenkel pairs, nearly all in halides, and a like calculation of neutral oxygen vacancies was 0.8 eV off; those tests had no larger supercell and no 4d or 5d guest. This method failed a later check on impurities in Ge, which was that check's only host with a gap under 1 eV. It missed 7 of 21 measured levels, and we allowed at most a fifth. With each missed one put at a band edge, it was off by 24% of the gap on average, and a guess of mid-gap by 23%. That leaves out 9 more, which it hadn't settled or hadn't been run for."}, "notes": ["Charges from +4 to 0 were calculated, in a supercell of 50 atoms whose images lie 10.8 Å apart. There, at one mean-value k-point, away from Γ, VASP relaxed 14 defect structures with PBEsol, and then, with r²SCAN+rVV10, the best at each charge that the defect held. A relaxation stops, often at its first step in the second functional, once it is predicted to gain under 4 meV more in the first or 8 meV in the second, and that gain is counted. One that runs out of steps may have up to 50 meV left. The size correction (after Kumagai and Oba) uses a static permittivity of 39 to 104 by axis.", "Only its likeliest places were calculated, so a lower one may have been missed. Only the nearest neighbours are listed, so longer bonds may be left out.", "Spin–orbit coupling is left out, though it is strong in the 5d shell of Pt, so any level or spin that involves that shell is less sure.", "The remaining notes are on the crystal's structure and ground state.", "A real form can lie above another if it is made at high pressure or temperature. DFT can also misrank two forms, as r²SCAN puts rutile above anatase, and hcp Co above bcc.", "Without spin–orbit coupling, a narrow gap in r²SCAN+rVV10 of a compound of Sb, Te, Hg or Tl can be too wide as well as too narrow."], "caution": "Some of these results are doubtful; see the notes after them.", "values": {"host_band_gap_eV": 0.73, "stable_charges": [0], "further_charges_may_be_stable": true, "transition_levels": [], "formation_energy_with_fermi_level_at_valence_band_top_eV": {"+2": 2.79, "0": 2.12}, "formation_energy_with_fermi_level_in_mid_gap_eV": 2.12, "growth_for_these_energies": {"favours_the_defect": "most", "chemical_potentials_from_elements_at_0_K_eV": {"Pt": -1.44}, "in_equilibrium_with": ["solid PtGeTe (structure by analogy)"]}}, "structure": {"cell": {"a": 4.172, "c": 10.81}, "sites": [["Ge", "3a", 0, 0, 0], ["Te", "3a", 0, 0, 0.4677]], "relaxed_in": "r²SCAN+rVV10", "starting_structure": "a calculated one from the Materials Project"}, "ground_state": {"method": "r²SCAN+rVV10", "program": "our DFT code", "energy_above_hull_meV_per_atom": 24, "magnetic_order": "none"}, "notes_on_the_results": {"notes": ["Aligned by the mean electrostatic potential, HSE06's valence-band top lies 0.09 eV below r²SCAN+rVV10's, and its conduction-band bottom 0.12 eV above r²SCAN+rVV10's, whose gap is 0.52 eV with the supercell's settings. These values leave out spin–orbit coupling, which narrows the ground state's gap by 0.08 eV. Unless it is said below, a deep level stays put while those edges move, so its depth changes by that edge's shift.", "With r²SCAN+rVV10, VASP also relaxed the states that are stable or nearly so in a larger supercell, of 100 atoms whose images lie 14.0 Å apart, and corrected them likewise. That changed their energies by −0.02 eV at 0. The results include those changes, while the structures and any other state's energy are the first cell's. Counting from the valence-band top, the first cell alone gave no level in the gap.", "The defect is neutral at every Fermi level, with no level in the gap. No positive state was found to be stable in the gap (though the crossing (+2/0) lies only 0.33 eV inside the valence band).", "At a charge of 0, it has 3 Ge at 2.45 to 2.89 Å and 2 Te at 2.56 to 2.69 Å.", "At a charge of +2 it or the atoms near it can rearrange, but the best such structure that was found misses being stable by 0.66 eV where it comes nearest: it has 3 Ge at 2.48 to 2.72 Å and 4 Te at 2.59 to 3.02 Å.", "From its element at 0 K, whatever else that would form, it costs 1.44 eV less.", "Where Pt has a partly filled d or f shell, its levels are less sure, since r²SCAN misplaces such a shell. No run was made at a negative charge, since the search stops where PBEsol shows no level of the defect's own for more electrons, so such a state isn't ruled out.", "These further numbers aren't settled. A state at a charge of +1 isn't counted, since a carrier is too loosely held for this method to be trusted on its energy. If it is counted, then by r²SCAN+rVV10's own states, at +4, +3, +2, +1 and 0, (+1/0) lies 0.03 eV above the valence-band top. A carrier in a wide orbital is counted from its band edge there, and moves with it from r²SCAN to HSE06. The energy of so spread a hole depends on the cell. At its one k-point, the perfect crystal's highest filled level lies 0.41 eV below the valence-band top.", "With the Fermi level at the valence-band top, the formation energy is 3.65 eV at a charge of +4 and 3.15 eV at +3. By these runs those charges are never stable, and in a larger cell the defect may not keep them.", "The functionals r²SCAN+rVV10, HSE06 and DD-RSH-CAM agree that this defect stays neutral, with no donor or acceptor level. Further charges may be stable in each. These results aren't independent: each hybrid starts from r²SCAN+rVV10's structures and spins and tries no other charge, and r²SCAN+rVV10 takes HSE06's band edges.", "Across a series of dopants between the atoms in this crystal, r²SCAN+rVV10 and HSE06 agree on the trend of the levels that both give as values. Among 9 dopants, 19 pairs of those levels have the same charges and lie at least 5% of the gap apart in some functional, and both put 19 of these pairs in the same order. That leaves out any level that one of them doesn't settle, on which they may agree less. On whether a dopant can turn positive, negative, both or neither anywhere in the gap, they agree for 14 of the 17 whose stable charges both give. DD-RSH-CAM has too few of those levels to be compared.", "The remaining notes are on the crystal's structure and ground state.", "The crystal lies 24 meV per atom above another structure of this formula, one from Alexandria in space group R-3m, whose strongest bonds, judged by their lengths, form layers."]}, "run_times": {"this_property": ["Our DFT code, r²SCAN single point, 2 runs (2 atoms): 4 s (9×9×9 k-mesh) and 7 s (196 k-points) on 4 vCPUs (Intel Xeon).", "Our DFT code, r²SCAN single point with band energies, 4 runs (2 atoms): from 4 s (432 k-points, bands at 45 k-points) to 12 s (432 k-points, bands at 249 k-points) on 4 vCPUs, summing to 24 s.", "Our DFT code, HSE06 single point with band energies (2 atoms, 7×7×7 k-mesh, bands at 8 k-points): 24 s on 16 vCPUs (AMD EPYC).", "Our DFT code, r²SCAN DFPT Γ-point phonons, permittivity and Born charges with their ground state (2 atoms, 9×9×9 k-mesh, 18×18×18 k-mesh for the density and further k-points of its own for the field's response): 2.0 min on 4 vCPUs (AMD EPYC).", "pydefect, finite-size charge corrections, 17 runs: 2 to 3 s each on 4 vCPUs, summing to 40 s.", "Its runs, timed or not, include those on the perfect crystal, and any on an element, but not those behind its hull of competing phases."]}}